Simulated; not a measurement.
{"series": "on hydroxylated wurtzite ZnO(0001), with 5.6 bridging OH per nm²: MMe₃ binds at O–H and loses Me as CH₄", "what_changes": "the central atom M", "about": "These values are gathered from the members' own records, and the series may have further members that aren't given here. A pair of members is compared in the methods that have both. The methods disagree on it if two put it in opposite orders, each by more than any stated margin, and it's otherwise too close to tell if one is within that margin. Signs are counted likewise. A percentage is null where the mean size is within the margin. Agreement between methods doesn't show that they're right.", "quantities": [{"quantity": "the barrier from the lowest earlier minimum on the surface to the saddle, in eV", "methods_and_checks": ["Plane-wave PAW DFT on slabs in the DFT code, with no zero-point terms. A learned potential proposed the structures, r²SCAN+rVV10 converged them, and any other method is a single point on those. This sort of step missed our check against measurements. Against 4 measured apparent activation energies, of silanes with silica's OH and of water with Al–CH₃, with zero-point terms added, r²SCAN+rVV10 was off by 0.27 eV on average (31% of their mean size), and too low in 2. On the same structures the error was 0.26 eV (30%) in HSE06-D3(BJ), 0.28 eV (33%) in rev-vdW-DF2, 0.48 eV (56%) in RPBE. Of 5 differences over 0.3 eV between those cases, r²SCAN+rVV10 had the right sign in 3, and was off by 0.45 eV (55%) on average. One reference was measured in supercritical CO₂, and one is our slope through two measured rates. No barrier of a metal precursor, or on a nitride, was checked. As a rough test of energies, one molecule's ligand exchanges in r²SCAN+rVV10 released this share of a whole cycle's measured heat, which includes the film's condensation: 72% for Al₂O₃. RPBE has no dispersion term, so can put a state that dispersion binds, as it does a large adsorbed molecule, far too high. The methods' agreement is therefore also counted without it."], "members": [{"member": "Ga", "note": "Its own record lists a doubt. Its barrier is out of a deeper well, in which a ligand has passed to the surface.", "r²SCAN+rVV10": 0.98, "HSE06-D3(BJ)": 1.05, "rev-vdW-DF2": 0.97, "RPBE": 1.08}, {"member": "In", "note": "Its own record lists a doubt. Its barrier is out of a deeper well, in which a ligand has passed to the surface.", "r²SCAN+rVV10": 0.8, "HSE06-D3(BJ)": 0.88, "rev-vdW-DF2": 0.75, "RPBE": 0.82, "ωB97M-V": 0.99}], "agreement": {"margin": 0.03, "all methods but RPBE": {"on_each_member's_sign": {"agree": 2, "disagree": 0}, "on_each_pair's_order": {"agree": 1, "disagree": 0}}, "all methods": {"on_each_member's_sign": {"agree": 2, "disagree": 0}, "on_each_pair's_order": {"agree": 1, "disagree": 0}}, "HSE06-D3(BJ) against r²SCAN+rVV10": {"on_each_member's_sign": {"agree": 2, "disagree": 0}, "on_each_pair's_order": {"agree": 1, "disagree": 0}, "mean_difference": 0.075, "mean_absolute_difference_as_percent_of_the_mean_size": 8.4, "mean_absolute_difference_in_changes_between_members_as_percent_of_their_mean_size": 5.6}, "rev-vdW-DF2 against r²SCAN+rVV10": {"on_each_member's_sign": {"agree": 2, "disagree": 0}, "on_each_pair's_order": {"agree": 1, "disagree": 0}, "mean_difference": -0.03, "mean_absolute_difference_as_percent_of_the_mean_size": 3.4, "mean_absolute_difference_in_changes_between_members_as_percent_of_their_mean_size": 22.2}, "RPBE against r²SCAN+rVV10": {"on_each_member's_sign": {"agree": 2, "disagree": 0}, "on_each_pair's_order": {"agree": 1, "disagree": 0}, "mean_difference": 0.06, "mean_absolute_difference_as_percent_of_the_mean_size": 6.7, "mean_absolute_difference_in_changes_between_members_as_percent_of_their_mean_size": 44.4}}}, {"quantity": "the largest rise on the whole way from the reactants to the products, any desorption included, in eV", "methods_and_checks": ["Plane-wave PAW DFT on slabs in the DFT code, with no zero-point terms. A learned potential proposed the structures, r²SCAN+rVV10 converged them, and any other method is a single point on those. This sort of step missed our check against measurements. Against 4 measured apparent activation energies, of silanes with silica's OH and of water with Al–CH₃, with zero-point terms added, r²SCAN+rVV10 was off by 0.27 eV on average (31% of their mean size), and too low in 2. On the same structures the error was 0.26 eV (30%) in HSE06-D3(BJ), 0.28 eV (33%) in rev-vdW-DF2, 0.48 eV (56%) in RPBE. Of 5 differences over 0.3 eV between those cases, r²SCAN+rVV10 had the right sign in 3, and was off by 0.45 eV (55%) on average. One reference was measured in supercritical CO₂, and one is our slope through two measured rates. No barrier of a metal precursor, or on a nitride, was checked. As a rough test of energies, one molecule's ligand exchanges in r²SCAN+rVV10 released this share of a whole cycle's measured heat, which includes the film's condensation: 72% for Al₂O₃. RPBE has no dispersion term, so can put a state that dispersion binds, as it does a large adsorbed molecule, far too high. The methods' agreement is therefore also counted without it."], "members": [{"member": "Ga", "note": "Its own record lists a doubt. Its barrier is out of a deeper well, in which a ligand has passed to the surface.", "r²SCAN+rVV10": 0.98, "HSE06-D3(BJ)": 1.05, "rev-vdW-DF2": 0.97, "RPBE": 1.08}, {"member": "In", "note": "Its own record lists a doubt. Its barrier is out of a deeper well, in which a ligand has passed to the surface.", "r²SCAN+rVV10": 0.8, "HSE06-D3(BJ)": 0.88, "rev-vdW-DF2": 0.75, "RPBE": 0.82, "ωB97M-V": 0.99}], "agreement": {"margin": 0.03, "all methods but RPBE": {"on_each_member's_sign": {"agree": 2, "disagree": 0}, "on_each_pair's_order": {"agree": 1, "disagree": 0}}, "all methods": {"on_each_member's_sign": {"agree": 2, "disagree": 0}, "on_each_pair's_order": {"agree": 1, "disagree": 0}}, "HSE06-D3(BJ) against r²SCAN+rVV10": {"on_each_member's_sign": {"agree": 2, "disagree": 0}, "on_each_pair's_order": {"agree": 1, "disagree": 0}, "mean_difference": 0.075, "mean_absolute_difference_as_percent_of_the_mean_size": 8.4, "mean_absolute_difference_in_changes_between_members_as_percent_of_their_mean_size": 5.6}, "rev-vdW-DF2 against r²SCAN+rVV10": {"on_each_member's_sign": {"agree": 2, "disagree": 0}, "on_each_pair's_order": {"agree": 1, "disagree": 0}, "mean_difference": -0.03, "mean_absolute_difference_as_percent_of_the_mean_size": 3.4, "mean_absolute_difference_in_changes_between_members_as_percent_of_their_mean_size": 22.2}, "RPBE against r²SCAN+rVV10": {"on_each_member's_sign": {"agree": 2, "disagree": 0}, "on_each_pair's_order": {"agree": 1, "disagree": 0}, "mean_difference": 0.06, "mean_absolute_difference_as_percent_of_the_mean_size": 6.7, "mean_absolute_difference_in_changes_between_members_as_percent_of_their_mean_size": 44.4}}}, {"quantity": "the saddle's energy from the gas, in eV", "methods_and_checks": ["Plane-wave PAW DFT on slabs in the DFT code, with no zero-point terms. A learned potential proposed the structures, r²SCAN+rVV10 converged them, and any other method is a single point on those. This sort of step missed our check against measurements. Against 4 measured apparent activation energies, of silanes with silica's OH and of water with Al–CH₃, with zero-point terms added, r²SCAN+rVV10 was off by 0.27 eV on average (31% of their mean size), and too low in 2. On the same structures the error was 0.26 eV (30%) in HSE06-D3(BJ), 0.28 eV (33%) in rev-vdW-DF2, 0.48 eV (56%) in RPBE. Of 5 differences over 0.3 eV between those cases, r²SCAN+rVV10 had the right sign in 3, and was off by 0.45 eV (55%) on average. One reference was measured in supercritical CO₂, and one is our slope through two measured rates. No barrier of a metal precursor, or on a nitride, was checked. As a rough test of energies, one molecule's ligand exchanges in r²SCAN+rVV10 released this share of a whole cycle's measured heat, which includes the film's condensation: 72% for Al₂O₃. RPBE has no dispersion term, so can put a state that dispersion binds, as it does a large adsorbed molecule, far too high. The methods' agreement is therefore also counted without it."], "members": [{"member": "Ga", "note": "Its own record lists a doubt. Its barrier is out of a deeper well, in which a ligand has passed to the surface.", "r²SCAN+rVV10": -1.16, "HSE06-D3(BJ)": -1.17, "rev-vdW-DF2": -0.83, "RPBE": 0.27}, {"member": "In", "note": "Its own record lists a doubt. Its barrier is out of a deeper well, in which a ligand has passed to the surface.", "r²SCAN+rVV10": -1.4, "HSE06-D3(BJ)": -1.35, "rev-vdW-DF2": -0.97, "RPBE": 0.18, "ωB97M-V": -1.28}], "agreement": {"margin": 0.03, "all methods but RPBE": {"on_each_member's_sign": {"agree": 2, "disagree": 0}, "on_each_pair's_order": {"agree": 1, "disagree": 0}}, "all methods": {"on_each_member's_sign": {"agree": 0, "disagree": 2}, "on_each_pair's_order": {"agree": 1, "disagree": 0}}, "HSE06-D3(BJ) against r²SCAN+rVV10": {"on_each_member's_sign": {"agree": 2, "disagree": 0}, "on_each_pair's_order": {"agree": 1, "disagree": 0}, "mean_difference": 0.02, "mean_absolute_difference_as_percent_of_the_mean_size": 2.3, "mean_absolute_difference_in_changes_between_members_as_percent_of_their_mean_size": 25.0}, "rev-vdW-DF2 against r²SCAN+rVV10": {"on_each_member's_sign": {"agree": 2, "disagree": 0}, "on_each_pair's_order": {"agree": 1, "disagree": 0}, "mean_difference": 0.38, "mean_absolute_difference_as_percent_of_the_mean_size": 29.7, "mean_absolute_difference_in_changes_between_members_as_percent_of_their_mean_size": 41.7}, "RPBE against r²SCAN+rVV10": {"on_each_member's_sign": {"agree": 0, "disagree": 2}, "on_each_pair's_order": {"agree": 1, "disagree": 0}, "mean_difference": 1.5, "mean_absolute_difference_as_percent_of_the_mean_size": 117.6, "mean_absolute_difference_in_changes_between_members_as_percent_of_their_mean_size": 62.5}}}, {"quantity": "the adsorption energy, in eV", "methods_and_checks": ["Plane-wave PAW DFT on slabs in the DFT code, with no zero-point terms. A learned potential proposed the structures, r²SCAN+rVV10 converged them, and any other method is a single point on those. This sort of step missed our check against measurements. Against 4 measured apparent activation energies, of silanes with silica's OH and of water with Al–CH₃, with zero-point terms added, r²SCAN+rVV10 was off by 0.27 eV on average (31% of their mean size), and too low in 2. On the same structures the error was 0.26 eV (30%) in HSE06-D3(BJ), 0.28 eV (33%) in rev-vdW-DF2, 0.48 eV (56%) in RPBE. Of 5 differences over 0.3 eV between those cases, r²SCAN+rVV10 had the right sign in 3, and was off by 0.45 eV (55%) on average. One reference was measured in supercritical CO₂, and one is our slope through two measured rates. No barrier of a metal precursor, or on a nitride, was checked. As a rough test of energies, one molecule's ligand exchanges in r²SCAN+rVV10 released this share of a whole cycle's measured heat, which includes the film's condensation: 72% for Al₂O₃. RPBE has no dispersion term, so can put a state that dispersion binds, as it does a large adsorbed molecule, far too high. The methods' agreement is therefore also counted without it."], "members": [{"member": "Ga", "note": "Its own record lists a doubt. In its adsorbed state a bond of the surface's own has already changed. Its barrier is out of a deeper well, in which a ligand has passed to the surface.", "r²SCAN+rVV10": -1.72, "HSE06-D3(BJ)": -1.78, "rev-vdW-DF2": -1.3, "RPBE": -0.25}, {"member": "In", "note": "Its own record lists a doubt. Its barrier is out of a deeper well, in which a ligand has passed to the surface.", "r²SCAN+rVV10": -1.53, "HSE06-D3(BJ)": -1.55, "rev-vdW-DF2": -1.11, "RPBE": 0.0, "ωB97M-V": -1.44}], "agreement": {"margin": 0.03, "all methods but RPBE": {"on_each_member's_sign": {"agree": 2, "disagree": 0}, "on_each_pair's_order": {"agree": 1, "disagree": 0}}, "all methods": {"on_each_member's_sign": {"agree": 1, "disagree": 0, "too_close_to_tell": 1}, "on_each_pair's_order": {"agree": 1, "disagree": 0}}, "HSE06-D3(BJ) against r²SCAN+rVV10": {"on_each_member's_sign": {"agree": 2, "disagree": 0}, "on_each_pair's_order": {"agree": 1, "disagree": 0}, "mean_difference": -0.04, "mean_absolute_difference_as_percent_of_the_mean_size": 2.5, "mean_absolute_difference_in_changes_between_members_as_percent_of_their_mean_size": 21.1}, "rev-vdW-DF2 against r²SCAN+rVV10": {"on_each_member's_sign": {"agree": 2, "disagree": 0}, "on_each_pair's_order": {"agree": 1, "disagree": 0}, "mean_difference": 0.42, "mean_absolute_difference_as_percent_of_the_mean_size": 25.8, "mean_absolute_difference_in_changes_between_members_as_percent_of_their_mean_size": 0.0}, "RPBE against r²SCAN+rVV10": {"on_each_member's_sign": {"agree": 1, "disagree": 0, "too_close_to_tell": 1}, "on_each_pair's_order": {"agree": 1, "disagree": 0}, "mean_difference": 1.5, "mean_absolute_difference_as_percent_of_the_mean_size": 92.3, "mean_absolute_difference_in_changes_between_members_as_percent_of_their_mean_size": 31.6}}}, {"quantity": "the reaction energy, in eV", "methods_and_checks": ["Plane-wave PAW DFT on slabs in the DFT code, with no zero-point terms. A learned potential proposed the structures, r²SCAN+rVV10 converged them, and any other method is a single point on those. This sort of step missed our check against measurements. Against 4 measured apparent activation energies, of silanes with silica's OH and of water with Al–CH₃, with zero-point terms added, r²SCAN+rVV10 was off by 0.27 eV on average (31% of their mean size), and too low in 2. On the same structures the error was 0.26 eV (30%) in HSE06-D3(BJ), 0.28 eV (33%) in rev-vdW-DF2, 0.48 eV (56%) in RPBE. Of 5 differences over 0.3 eV between those cases, r²SCAN+rVV10 had the right sign in 3, and was off by 0.45 eV (55%) on average. One reference was measured in supercritical CO₂, and one is our slope through two measured rates. No barrier of a metal precursor, or on a nitride, was checked. As a rough test of energies, one molecule's ligand exchanges in r²SCAN+rVV10 released this share of a whole cycle's measured heat, which includes the film's condensation: 72% for Al₂O₃. RPBE has no dispersion term, so can put a state that dispersion binds, as it does a large adsorbed molecule, far too high. The methods' agreement is therefore also counted without it."], "members": [{"member": "Ga", "note": "Its own record lists a doubt. Its barrier is out of a deeper well, in which a ligand has passed to the surface.", "r²SCAN+rVV10": -2.06, "HSE06-D3(BJ)": -2.1, "rev-vdW-DF2": -1.89, "RPBE": -1.41}, {"member": "In", "note": "Its own record lists a doubt. Its barrier is out of a deeper well, in which a ligand has passed to the surface.", "r²SCAN+rVV10": -2.04, "HSE06-D3(BJ)": -2.05, "rev-vdW-DF2": -1.88, "RPBE": -1.38, "ωB97M-V": -1.89}], "agreement": {"margin": 0.03, "all methods but RPBE": {"on_each_member's_sign": {"agree": 2, "disagree": 0}, "on_each_pair's_order": {"agree": 0, "disagree": 0, "too_close_to_tell": 1}}, "all methods": {"on_each_member's_sign": {"agree": 2, "disagree": 0}, "on_each_pair's_order": {"agree": 0, "disagree": 0, "too_close_to_tell": 1}}, "HSE06-D3(BJ) against r²SCAN+rVV10": {"on_each_member's_sign": {"agree": 2, "disagree": 0}, "on_each_pair's_order": {"agree": 0, "disagree": 0, "too_close_to_tell": 1}, "mean_difference": -0.025, "mean_absolute_difference_as_percent_of_the_mean_size": 1.2, "mean_absolute_difference_in_changes_between_members_as_percent_of_their_mean_size": null}, "rev-vdW-DF2 against r²SCAN+rVV10": {"on_each_member's_sign": {"agree": 2, "disagree": 0}, "on_each_pair's_order": {"agree": 0, "disagree": 0, "too_close_to_tell": 1}, "mean_difference": 0.165, "mean_absolute_difference_as_percent_of_the_mean_size": 8.0, "mean_absolute_difference_in_changes_between_members_as_percent_of_their_mean_size": null}, "RPBE against r²SCAN+rVV10": {"on_each_member's_sign": {"agree": 2, "disagree": 0}, "on_each_pair's_order": {"agree": 0, "disagree": 0, "too_close_to_tell": 1}, "mean_difference": 0.655, "mean_absolute_difference_as_percent_of_the_mean_size": 32.0, "mean_absolute_difference_in_changes_between_members_as_percent_of_their_mean_size": null}}}]}